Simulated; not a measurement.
{"formula": "Ru2Rh4Pd", "space_group": "R-3m", "property": "optical response and colour of a metal", "method": {"name": "r²SCAN", "program": "dft", "known_error": "In our tests on 21 metals, its reflectance near 633 nm missed the measured one by 4 percentage points in the median, but by 19 to 28 in copper, TiN and AuAl₂, and in an earlier test by 38 in VN."}, "notes": ["The spectrum is that of independent particles, without local fields or spin–orbit coupling. The free electrons' damping isn't calculated, but taken as 0.1 eV. The transitions between bands are smeared by 0.1 eV, and their lifetimes, which would smooth peaks and dips, are left out.", "A reflectance is a flat surface's at normal incidence, and the colour is that of its mirror reflection in daylight. They and ε are means over polarisations. The film is free-standing and has that mean ε, and the sunlight is AM1.5G. The sphere is far smaller than the wavelength, and a value for a range is a mean over photon energy.", "The lowest plasmon is taken as the first energy at which ε₁ rises through zero with an ε₂ under 2, or under 5 if that zero is sharp. The strongest peak of energy loss can lie far higher. Over 8 eV ε₁ often grazes zero, so the plasmon can be many eV wide, and another zero could have counted. Its energy hasn't been tested against measurement."], "structure": {"cell": {"a": 2.691, "c": 46.276}, "sites": [["Ru", "6c", 0, 0, 0.4289], ["Rh", "6c", 0, 0, 0.1422], ["Rh", "6c", 0, 0, 0.2836], ["Pd", "3a", 0, 0, 0]], "relaxed_in": "r²SCAN", "starting_structure": "a calculated one from the Alexandria database"}, "values": {"unscreened_plasma_energy_of_free_electrons_eV": 7.75, "least_unscreened_plasma_energy_over_polarisations_eV": 6.12, "polarisation_of_plasmon_and_onset": "across c", "lowest_plasmon_eV": 9.33, "interband_onset_eV": null, "reflectance_percent": {"450 nm": 76, "550 nm": 80, "633 nm": 81, "650 nm": 81}, "permittivity_at_633_nm": {"ε1": -34, "ε2": 35}, "interband_ε2": {"0.5 eV": 181, "0.75 eV": 138, "1 eV": 110, "1.25 eV": 70, "1.5 eV": 46, "2 eV": 33, "3 eV": 17, "5 eV": 4.0}, "plasmonic_quality_−ε1/ε2_at_633_nm": 0.99, "colour_CIELAB": {"L*": 92, "a*": -1, "b*": 3, "C*": 3}, "sunlight_absorbed_by_an_opaque_piece_percent": 18, "daylight_through_a_10_nm_film_percent": 9, "width_of_hyperbolic_range_eV": 0.0, "absorption_of_a_small_sphere_in_water_um2_per_um3": {"400 to 700 nm": 6.5, "700 to 1350 nm": 1.3}, "mean_interband_ε2_from_800_to_2500_nm": 103}, "ground_state": {"method": "r²SCAN", "program": "dft", "energy_above_hull_meV_per_atom": 28, "magnetic_order": "none"}, "notes_on_the_results": {"notes": ["The free electrons' plasma energy is 7.75 eV (8.4 across c and 6.1 along c). The plasmon is given for light polarised across c, where the crystal conducts best. With the transitions between bands, the lowest plasmon lies at 9.33 eV, where that polarisation's ε₁ rises through zero and ε₂, with the free electrons' part, is 1.2.", "For light polarised across c, the ε₂ of the transitions between bands is already over 1 at 0.3 eV, the lowest energy that is looked at, so no onset is given. A clear window, in which it stays under 1 just above the plasmon, is looked for only where the plasmon lies under 5 eV.", "The absorption of a small sphere of it in water has no strong, clear peak between 0.5 and 5 eV, but rises to 70 μm² per μm³ by 5 eV. The sphere's plasmon needs ε₁ near −3.5 and a small ε₂."]}, "run_times": {"this_property": ["r²SCAN single point with independent-particle optics (7 atoms, 676 k-points, 131 bands, k·p interpolation between the k-points): 2.2 min on 4 vCPUs (AMD EPYC)."]}}